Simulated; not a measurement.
{"formula": "CaCu2Au4", "space_group": "I4/mmm", "property": "optical response and colour of a metal", "method": {"name": "r²SCAN", "program": "dft", "known_error": "In our tests on 21 metals, its reflectance near 633 nm missed the measured one by 4 percentage points in the median, but by 19 to 28 in copper, TiN and AuAl₂, and in an earlier test by 38 in VN."}, "notes": ["The spectrum is that of independent particles, without local fields or spin–orbit coupling. The free electrons' damping isn't calculated, but taken as 0.1 eV. The transitions between bands are smeared by 0.1 eV, and their lifetimes, which would smooth peaks and dips, are left out.", "A reflectance is a flat surface's at normal incidence, and the colour is that of its mirror reflection in daylight. They and ε are means over polarisations. The film is free-standing and has that mean ε, and the sunlight is AM1.5G. The sphere is far smaller than the wavelength, and a value for a range is a mean over photon energy.", "r²SCAN puts the filled d bands of Cu and Au too high, so any transitions from them begin too low, in a true metal by some tenths of an eV.", "The lowest plasmon is taken as the first energy at which ε₁ rises through zero with an ε₂ under 2, or under 5 if that zero is sharp."], "values": {"unscreened_plasma_energy_of_free_electrons_eV": 5.93, "least_unscreened_plasma_energy_over_polarisations_eV": 5.53, "polarisation_of_plasmon_and_onset": "none, as they are those of the mean ε", "lowest_plasmon_eV": null, "interband_onset_eV": null, "reflectance_percent": {"450 nm": 55, "550 nm": 60, "633 nm": 68, "650 nm": 70}, "permittivity_at_633_nm": {"ε1": -11, "ε2": 13}, "interband_ε2": {"0.5 eV": 26, "0.75 eV": 31, "1 eV": 48, "1.25 eV": 27, "1.5 eV": 23, "2 eV": 12, "3 eV": 8.2, "5 eV": 5.6}, "plasmonic_quality_−ε1/ε2_at_633_nm": 0.82, "colour_CIELAB": {"L*": 83, "a*": 2, "b*": 6, "C*": 6}, "sunlight_absorbed_by_an_opaque_piece_percent": 32, "daylight_through_a_10_nm_film_percent": 32, "width_of_hyperbolic_range_eV": 0.0, "absorption_of_a_small_sphere_in_water_um2_per_um3": {"400 to 700 nm": 24, "700 to 1350 nm": 4.0}, "mean_interband_ε2_from_800_to_2500_nm": 33}, "structure": {"cell": {"a": 6.89, "c": 5.198}, "sites": [["Ca", "2a", 0, 0, 0], ["Cu", "4d", 0, 0.5, 0.25], ["Au", "8h", 0.2984, 0.2984, 0]], "relaxed_in": "r²SCAN", "starting_structure": "a calculated one from the Alexandria database"}, "ground_state": {"method": "r²SCAN", "program": "dft", "energy_above_hull_meV_per_atom": 33, "magnetic_order": "none"}, "notes_on_the_results": {"notes": ["The free electrons' plasma energy is 5.93 eV (6.1 across c and 5.5 along c). The mean ε₁ first rises through zero at 7.94 eV, but with an ε₂ of 2.3 that is too damped to count as a plasmon. With such a loss a zero counts only if its width is under a fifth of its energy, and this one's width is 2.94 eV. The mean ε has no plasmon up to 23 eV.", "Up to 8 eV, the mean ε₂ of the transitions between bands has a local peak of 53 at 0.9 eV. It is already over 1 at 0.3 eV, the lowest energy that is looked at, so no onset is given.", "At 633 nm, depending on the polarisation, it reflects 69% across c and 67% along c, a contrast of 2 points.", "The absorption of a small sphere of it in water has no strong, clear peak between 0.5 and 5 eV, but rises to 81 μm² per μm³ by 5 eV. The sphere's plasmon needs ε₁ near −3.5 and a small ε₂.", "From 7.74 eV to 7.98 eV, ε₁ is negative for one polarisation and positive for another, and that is the widest of several such stretches. But to count as hyperbolic it has to be larger in size than ε₂ in both, and no such range is 0.05 eV wide. Within that stretch it comes nearest at 7.92 eV, where ε is −0.09 + 2.4i across c and 0.07 + 2.0i along c."]}, "run_times": {"this_property": ["r²SCAN single point with independent-particle optics (7 atoms, 500 k-points, 250-point k-mesh for the optics, 105 bands, k·p interpolation between the k-points): 78 s on 4 vCPUs (AMD EPYC)."]}}